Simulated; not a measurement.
{"formula": "Ca8Bi4H2O", "space_group": "I4/mmm", "property": "Bader charges", "method": {"name": "r²SCAN+rVV10, with Bader's analysis of the density", "program": "our DFT code", "known_error": "In our tests on over 100 crystals, our DFT code's and VASP's mean charges of an element differed by 0.01 e in the median, and by about 0.3 e at most, in perchlorates, where our DFT code's match a calculation with all the electrons."}, "notes": ["Sites are numbered by element in the order of the structure's list, and are given only where an element's atoms differ by 0.05 e or more.", "A Bader charge is not an oxidation state: in a salt it's usually smaller, and in an alloy it also counts how the atoms share the space.", "Our own script averages the atoms' charges, and gives any maximum of the density on a bond between two like atoms of a non-metal or metalloid to those atoms.", "The values leave out spin–orbit coupling.", "The remaining notes are on the crystal's structure and ground state.", "Without spin–orbit coupling, the gap in r²SCAN+rVV10 of a compound of Pb, Bi or Po can be far wider than the real one, as it is in PbTe and Bi₂Te₃.", "With spin–orbit coupling a gap in r²SCAN+rVV10 is usually too narrow, so it needn't be nearer the real one than the gap without."], "structure": {"cell": {"a": 4.672, "c": 34}, "sites": [["Ca", "4c", 0, 0.5, 0], ["Ca", "4d", 0, 0.5, 0.25], ["Ca", "4e", 0, 0, 0.0811], ["Ca", "4e", 0, 0, 0.3384], ["Bi", "4e", 0, 0, 0.1779], ["Bi", "4e", 0, 0, 0.432], ["O", "2a", 0, 0, 0], ["H", "4e", 0, 0, 0.2713]], "relaxed_in": "r²SCAN+rVV10", "starting_structure": "a calculated one, made by putting other elements into a structure from the Materials Project or the Crystallography Open Database and relaxing it with the learned potential PET-OMat"}, "values": {"mean_charges_e": {"Ca": 1.4, "Bi": -2.0, "O": -1.56, "H": -0.81}, "charges_of_unlike_sites_e": {"Ca1": 1.39, "Ca2": 1.37, "Ca3": 1.43, "Ca4": 1.42, "Bi1": -1.97, "Bi2": -2.04}, "mean_basin_volumes_Å3": {"Ca": 14.8, "Bi": 53.5, "O": 16.7, "H": 11.0}}, "ground_state": {"method": "r²SCAN+rVV10", "program": "our DFT code", "energy_above_hull_meV_per_atom": 3, "magnetic_order": "none"}, "run_times": {"this_property": ["Our DFT code, r²SCAN+rVV10 single point with Bader charges (15 atoms, 128 k-points): 50 s on 4 vCPUs (Intel Xeon)."]}}